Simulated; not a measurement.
{"formula": "Pd5Sn", "space_group": "Cmme", "property": "electric field gradients and quadrupole couplings", "method": {"name": "r²SCAN", "program": "our DFT code", "known_error": "In our tests on 74 crystals, 83 quadrupole couplings of various elements lay typically 10% from the measured ones, and within 25% four times in five, though small ones can be far off."}, "notes": ["The gradients are for atoms at rest. Vzz is the tensor's principal value of largest size. A coupling is the size of eQVzz/h, for the isotope's tabulated quadrupole moment Q (Stone, IAEA, INDC(NDS)-0833, 2021). A site's number counts its element's sites in the structure's order.", "Spin–orbit coupling is left out, which can move the gradients at and beside Sn. In our tests it moved some heavy elements' by next to nothing, and Bi's in Bi₂Se₃ by over half."], "caution": "Some of these results are doubtful; see the notes after them.", "values": {"sites": {"Pd1": {"Vzz_1e21_V_per_m2": 4.5, "asymmetry": 0.08, "Vzz_axis": "along b", "isotope": "105Pd", "quadrupole_coupling_size_MHz": 71.8, "highest_NQR_line_MHz": 21.5}, "Pd2": {"Vzz_1e21_V_per_m2": 4.27, "asymmetry": 0.8, "Vzz_axis": "along a (towards a neighbouring Sn)", "isotope": "105Pd", "quadrupole_coupling_size_MHz": 68.2, "highest_NQR_line_MHz": 18.6}, "Pd3": {"Vzz_1e21_V_per_m2": 1.62, "asymmetry": 0.52, "Vzz_axis": "along c (along its bonds to Pd and Sn)", "isotope": "105Pd", "quadrupole_coupling_size_MHz": 25.8, "highest_NQR_line_MHz": 7.4}, "Pd4": {"Vzz_1e21_V_per_m2": 2.81, "asymmetry": 0.26, "Vzz_axis": "at 31° to its shortest bond (to Sn)", "isotope": "105Pd", "quadrupole_coupling_size_MHz": 44.8, "highest_NQR_line_MHz": 13.3}, "Sn": {"Vzz_1e21_V_per_m2": -2.24, "asymmetry": 0.33}}}, "structure": {"cell": {"a": 5.687, "b": 7.662, "c": 8.607}, "sites": [["Pd", "4a", 0.25, 0, 0], ["Pd", "4g", 0, 0.25, 0.1687], ["Pd", "4g", 0, 0.25, 0.4987], ["Pd", "8l", 0.25, 0, 0.3345], ["Sn", "4g", 0, 0.25, 0.8267]], "relaxed_in": "r²SCAN", "starting_structure": "a calculated one, made by putting other elements into a structure from the Materials Project or the Crystallography Open Database and relaxing it with the learned potential PET-OMat"}, "ground_state": {"method": "r²SCAN", "program": "our DFT code", "energy_above_hull_meV_per_atom": 0, "magnetic_order": "none"}, "notes_on_the_results": {"notes": ["By Löwdin's projections, Pd1's d orbitals hold 9.40 electrons, and dxy + dx²−y² − (dxz + dyz)/2 − dz² is +0.03, with z along the axis of Vzz; Pd2's d orbitals hold 9.38 electrons, and dxy + dx²−y² − (dxz + dyz)/2 − dz² is +0.05, with z along the axis of Vzz; Pd4's d orbitals hold 9.37 electrons, and dxy + dx²−y² − (dxz + dyz)/2 − dz² is +0.03, with z along the axis of Vzz. These counts move charge from anions to cations, so they compare only between sites with like neighbours, and to about 0.03 electron. A positive imbalance makes Vzz more positive, but uneven p orbitals, which aren't counted, often outweigh it.", "The gradient at Pd1, Pd2, Pd3 and Pd4 is what is left of large parts that cancel. In our repeats of gradients over 0.3 × 10²¹ V/m² that passed our other checks, our DFT code's and VASP's sizes differed by over a quarter at 3 of 36 sites of Pd and 12 of 55 of Pt.", "At Sn, a coarser mesh of k-points may change the gradient by up to a quarter, or by 0.04 × 10²¹ V/m² where it is small.", "Where the asymmetry is near 1, Vzz's sign and axis say little."]}, "run_times": {"this_property": ["Our DFT code, r²SCAN single point with electric field gradients, 2 runs (12 atoms): 12 s (486 k-points) and 20 s (960 k-points) on 16 vCPUs (AMD EPYC).", "Our DFT code, r²SCAN single point (12 atoms, 486 k-points): 15 s on 16 vCPUs (AMD EPYC).", "Together these used 13 vCPU-minutes."]}}